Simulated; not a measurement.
{"formula": "RbSr2Ta3O10", "space_group": "P4/mmm", "property": "band gap", "method": {"name": "HSE06, without phonons or spin–orbit coupling, but for the values that name the coupling", "program": "dft", "known_error": "In our tests on 25 oxides of early transition metals to which it gave 2 to 4 eV, HSE06 missed the measured gap, mostly an edge of absorption, by 0.4 eV on average, and was usually too wide."}, "notes": ["The change that spin–orbit coupling makes to the gap is from HSE06 made self-consistent with it."], "structure": {"cell": {"a": 3.925, "c": 15.313}, "sites": [["Rb", "1a", 0, 0, 0], ["Sr", "2g", 0, 0, 0.3539], ["Ta", "1d", 0.5, 0.5, 0.5], ["Ta", "2h", 0.5, 0.5, 0.2145], ["O", "2e", 0, 0.5, 0.5], ["O", "2h", 0.5, 0.5, 0.0989], ["O", "2h", 0.5, 0.5, 0.3722], ["O", "4i", 0, 0.5, 0.2415]], "relaxed_in": "r²SCAN", "starting_structure": "a calculated one, made by putting other elements into a structure from the Materials Project or the Crystallography Open Database and relaxing it with the learned potential PET-OMat"}, "values": {"band_gap_eV": 3.54, "gap_type": "indirect", "valence_top_at": "A", "conduction_bottom_at": "Γ", "least_direct_gap_eV": 3.92, "least_direct_gap_at": "Γ", "band_gap_with_spin_orbit_eV": 3.53, "least_direct_gap_with_spin_orbit_eV": 3.84}, "ground_state": {"method": "r²SCAN", "program": "dft", "energy_above_hull_meV_per_atom": 7, "band_gap_eV": 2.59, "band_gap_with_spin_orbit_eV": 2.57, "magnetic_order": "none"}, "run_times": {"this_property": ["HSE06 single point with band energies (16 atoms, 36 k-points, bands at 4 k-points): 20 s on 16 vCPUs (AMD EPYC).", "HSE06 single point (16 atoms, 18 k-points): 6 s on 16 vCPUs (AMD EPYC).", "HSE06+SOC single point (16 atoms, 18 k-points): 16 s on 16 vCPUs (AMD EPYC).", "Together these used 11 vCPU-minutes."]}}